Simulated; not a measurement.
{"formula": "NiTiMoO6", "space_group": "P4_2nm", "property": "band gap", "method": {"name": "HSE06, without phonons or spin–orbit coupling", "program": "dft", "known_error": "In our tests on 44 magnetic insulators of 3d metals, HSE06 missed the measured gap, mostly an edge of absorption, by 0.7 eV on average, and was usually too wide."}, "notes": ["Whether the gap is direct is judged in the zone of the magnetic cell, which is twice as large as the crystal's primitive cell and folds its bands.", "Excitations within a partly filled d shell can absorb light far below this gap.", "The remaining notes are on the crystal's structure and ground state.", "r²SCAN+U can choose the wrong magnetic order, or give one to a crystal that really has none."], "structure": {"cell": {"a": 4.645, "c": 8.86}, "sites": [["Ni", "2a", 0, 0, 0], ["Ti", "2a", 0, 0, 0.3286], ["Mo", "2a", 0, 0, 0.6661], ["O", "4c", 0.189, 0.189, 0.5027], ["O", "4c", 0.2018, 0.2018, 0.82], ["O", "4c", 0.2061, 0.2061, 0.1729]], "relaxed_in": "r²SCAN+U (U = 2.4 eV on Ni, 1.4 eV on Ti and 2.7 eV on Mo)", "starting_structure": "a calculated one from the Alexandria database"}, "values": {"band_gap_eV": 2.63, "gap_type": "indirect", "least_direct_gap_eV": 2.66, "sizes_of_the_largest_moments_within_atomic_spheres_μB": {"Ni": 1.7}}, "ground_state": {"method": "r²SCAN+U", "program": "dft", "energy_above_hull_meV_per_atom": 57, "band_gap_eV": 1.82, "magnetic_order": "antiferromagnetic"}, "run_times": {"this_property": ["HSE06 single point with band energies (36 atoms, 45 k-points, bands at 9 k-points, spin-polarised): 3.4 min on 32 vCPUs (AMD EPYC)."]}}